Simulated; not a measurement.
{"formula": "Fe3Co2", "space_group": "P4/mmm", "property": "band gap", "method": {"name": "HSE06, without phonons or spin–orbit coupling", "program": "dft", "known_error": "In our tests HSE06 closed several narrow gaps, of up to 0.3 eV, and an optical one of 0.75 eV. A zero can also be false where the real crystal has a lower symmetry."}, "notes": ["The remaining notes are on the crystal's structure and ground state.", "r²SCAN puts the magnetic metals Cr, Fe and Co too low in energy beside many of their compounds, so one that has been made can seem unstable, most of all where that element is among its competing phases.", "r²SCAN can give a metal moments that are too large, or that the real one lacks, and can choose the wrong order."], "caution": "The crystal's structure or ground state is in some doubt; see the notes after the results.", "structure": {"cell": {"a": 2.836, "c": 14.26}, "sites": [["Fe", "1a", 0, 0, 0], ["Fe", "1d", 0.5, 0.5, 0.5], ["Fe", "2g", 0, 0, 0.1996], ["Fe", "2g", 0, 0, 0.398], ["Co", "2h", 0.5, 0.5, 0.0994], ["Co", "2h", 0.5, 0.5, 0.2979]], "relaxed_in": "r²SCAN", "starting_structure": "a guess, made by putting other elements into another crystal's structure, and relaxing or resizing it with learned potentials"}, "values": {"band_gap_eV": 0.0}, "ground_state": {"method": "r²SCAN", "program": "dft", "energy_above_hull_meV_per_atom": 4, "band_gap_eV": 0.0, "magnetic_order": "ferromagnetic"}, "notes_on_the_results": {"notes": ["Neither spin has a gap at the Fermi level in HSE06.", "The remaining notes are on the crystal's structure and ground state.", "The crystal's relaxation moved far from the starting structure."]}, "run_times": {"this_property": ["HSE06 single point with band energies (10 atoms, 162 k-points, bands at 9 k-points, spin-polarised): 35 s on 16 vCPUs (AMD EPYC).", "HSE06 single point (10 atoms, 162 k-points, spin-polarised): 34 s on 16 vCPUs (AMD EPYC).", "Together these used 18 vCPU-minutes."]}}